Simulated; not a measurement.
{"material": "amorphous As₂₉Sb₂₀Te₅₁", "nominal_atomic_percent": {"As": 29.0, "Sb": 20.0, "Te": 51.0}, "how_its_cells_were_made": "A learned potential (a NEP) cooled 6 melts of about 100 atoms (starting temperature 1200 K) at 0.7 K/ps, under 0.3 GPa, and another, PET-MAD, annealed them. VASP, in r²SCAN+rVV10 without spin, then relaxed each glass's atoms and volume at 0 K. The melts were cooled under a load, which was chosen to bring six trial glasses near their measured densities. So fast a quench leaves more disorder than a real glass has, and the composition may really crystallise or unmix.", "cell": "Number 4 of 6. One cell's values scatter about the glass's.", "atoms_in_the_cell": {"As": 30, "Sb": 20, "Te": 52}, "structure": {"method": "A learned potential's quench, last relaxed in r²SCAN+rVV10 by our DFT code.", "cubic_cell_side_angstrom": 15.074, "positions_angstrom": {"As": [[1.66, 7.77, 12.07], [0.6, 0.17, 4.87], [10.17, 12.83, 5.18], [5.23, 0.78, 0.7], [14.49, 7.53, 0.14], [8.54, 4.18, 3.53], [5.08, 10.84, 9.18], [12.31, 7.95, 1.45], [8.46, 14.63, 2.92], [13.9, 5.33, 14.35], [5.4, 4.28, 5.83], [4.99, 6.47, 6.89], [10.43, 1.36, 4.64], [2.88, 3.72, 6.43], [3.31, 9.32, 8.19], [2.57, 6.0, 7.38], [10.55, 2.9, 2.73], [8.4, 6.62, 12.83], [7.56, 12.18, 10.11], [11.52, 11.37, 6.62], [3.82, 9.19, 15.04], [9.86, 10.26, 8.04], [11.51, 5.57, 13.77], [9.23, 1.32, 1.32], [10.49, 6.44, 0.76], [14.35, 9.41, 7.77], [8.36, 2.6, 5.47], [6.04, 10.3, 0.39], [9.83, 12.43, 9.23], [9.19, 8.22, 14.6]], "Sb": [[7.49, 9.78, 6.76], [0.26, 14.99, 11.03], [12.74, 2.25, 5.71], [11.14, 7.35, 6.84], [4.63, 4.22, 13.01], [4.94, 11.46, 2.6], [13.86, 14.08, 14.63], [11.86, 12.78, 12.76], [2.99, 10.93, 6.05], [12.5, 6.47, 10.67], [1.43, 2.72, 14.57], [13.01, 13.05, 3.4], [9.9, 9.2, 3.12], [13.72, 6.55, 3.31], [6.95, 14.74, 11.08], [8.73, 8.37, 10.77], [3.24, 14.27, 14.24], [8.44, 3.45, 11.21], [10.87, 1.92, 11.74], [3.48, 12.69, 10.43]], "Te": [[2.78, 6.48, 3.8], [12.23, 9.72, 4.75], [2.59, 11.32, 1.02], [8.41, 10.93, 12.25], [1.51, 12.86, 8.09], [11.4, 8.96, 11.46], [0.93, 12.85, 12.78], [0.79, 12.89, 3.73], [14.2, 6.83, 8.39], [2.66, 15.02, 6.54], [13.18, 11.3, 1.14], [5.84, 6.85, 13.03], [2.23, 6.18, 14.02], [11.69, 5.34, 4.85], [5.29, 5.32, 3.48], [4.81, 3.59, 9.56], [1.27, 0.51, 1.35], [14.08, 4.26, 1.66], [13.63, 14.66, 6.37], [11.71, 2.44, 8.3], [0.68, 9.07, 5.64], [6.81, 2.26, 13.18], [2.86, 1.41, 12.42], [9.29, 14.16, 7.24], [8.18, 11.21, 4.39], [8.6, 7.32, 5.57], [5.31, 12.82, 12.88], [3.9, 3.62, 0.62], [3.43, 9.71, 12.5], [5.62, 12.3, 7.09], [6.97, 13.76, 0.92], [11.0, 3.09, 14.32], [6.76, 0.66, 4.64], [7.87, 1.73, 9.06], [6.28, 5.87, 9.05], [1.08, 2.17, 7.99], [10.14, 5.88, 9.16], [1.16, 10.16, 9.49], [7.28, 3.08, 1.47], [3.75, 0.57, 2.83], [9.79, 14.71, 12.98], [4.68, 9.14, 4.29], [10.42, 11.46, 1.21], [12.46, 0.31, 1.91], [1.53, 3.99, 4.22], [14.02, 3.33, 9.54], [4.66, 15.02, 9.42], [14.43, 8.86, 12.97], [2.57, 5.27, 9.89], [13.9, 1.4, 12.97], [13.04, 13.32, 10.31], [7.26, 8.16, 1.33]]}}, "density": {"method": "The volume that VASP's r²SCAN+rVV10 gave after the learned potential's quench.", "known_error": "It was about 4% under the measured density in 32 chalcogenide glasses and films.", "g_per_cm3": 5.49}, "thermal_conductivity": {"method": "Calculated by the harmonic theory of Allen and Feldman, in r²SCAN+rVV10 without spin, by our plane-wave PAW DFT code. That relaxed the cell's atoms again at its volume, to 0.003 eV/Å, and found its force constants by perturbation theory, at 300 eV and Γ. They were interpolated to 4×4×4 wavevectors. The long-ranged forces of the Born charges are left out in this cell, where the filled and empty levels at that k-point, which may be a defect's, lie within 0.5 eV, and the levels there are smeared by 0.05 eV. A mode's diffusivity sums its couplings to the others by the heat flux, and we gave that sum's delta function a Gaussian's standard deviation of 0.29 meV, which is four spacings of the lower half of the modes. The modes have Bose–Einstein statistics, and the structure is frozen at every temperature. Anharmonicity, the long free paths of sound waves, any electrons' heat and a film's interfaces are left out.", "known_error": "It usually reads low, and it failed its check on changes. For about 35 chalcogenide glasses and films at room temperature, it gave a median of about 0.75 of the measured value, and 0.6 to 1.15 for eight in ten. Most bulk selenides read about 0.7, as did Ge₂Sb₂Te₅, the best-measured film, while one laboratory's films and two Te-rich glasses mostly read high. It followed the changes among bulk Ge–Ga–Se glasses, but among like tellurides it did worse than assuming none. Other temperatures are unchecked, and many such glasses soften or crystallise below 600 K.", "at_300_k_w_per_m_k": 0.123, "along_x_y_and_z_at_300_k_w_per_m_k": [0.139, 0.111, 0.12], "by_temperature_w_per_m_k": {"100 K": 0.117, "150 K": 0.121, "200 K": 0.122, "250 K": 0.123, "300 K": 0.123, "400 K": 0.124, "500 K": 0.124, "600 K": 0.124}}, "run_times": ["r²SCAN+rVV10 relaxation, perturbation theory and Allen–Feldman sums in our DFT code (102 atoms): 3,849 s on 16 vCPUs (AMD EPYC)."]}